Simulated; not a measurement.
{"formula": "RbGaCl4", "space_group": "Pnma", "property": "pair of antisites", "of": {"defect": "Ga and Rb on each other's sites", "charge": 0}, "method": {"name": "r²SCAN+rVV10 supercell, relaxed in a fixed cell", "program": "dft", "known_error": "It wasn't checked against measurement; in our tests larger cells changed it by up to 0.52 eV, and may change it by more where the two atoms aren't neighbours or leave their sites."}, "notes": ["Only the neutral defect was calculated, though in a crystal with a gap a charged one may cost less.", "The remaining notes are on the crystal's structure and ground state.", "The gap of a halide in r²SCAN+rVV10 is typically 25 to 35% too narrow, by our tests."], "structure": {"cell": {"a": 10.961, "b": 6.985, "c": 9.237}, "sites": [["Rb", "4c", 0.1835, 0.25, 0.181], ["Ga", "4c", 0.0696, 0.25, 0.6892], ["Cl", "4c", 0.2321, 0.25, 0.5541], ["Cl", "4c", 0.4012, 0.25, 0.9349], ["Cl", "8d", 0.077, -0.0008, 0.8298]], "relaxed_in": "r²SCAN+rVV10", "starting_structure": "a measured one from the Crystallography Open Database"}, "values": {"energy_to_exchange_two_nearby_atoms_eV": null}, "ground_state": {"method": "r²SCAN+rVV10", "program": "dft", "energy_above_hull_meV_per_atom": 0, "magnetic_order": "none"}, "notes_on_the_results": {"notes": ["Its energy isn't settled. Of the 43 atoms over 5.2 Å away, it moves 24 by more than the 0.5 Å that is allowed. The largest such move is Cl's 1.37 Å, so the supercell may be too small for it, or the crystal unstable. The crystal itself has a lower form, into which the defect lets it relax. With both atoms back on their own sites, the supercell of 72 atoms relaxes to 3 meV per atom under the crystal, or 0.21 eV in all. There Cl has moved furthest, by 0.52 Å, and to within 0.1 Å the space group is Pna2_1. In a supercell of 72 atoms that repeats every 11.6 Å, the calculation gave 2.66 eV for the exchange of Ga–Rb (4.71 Å). The swap is set against the supercell relaxed without it, which lies 0.21 eV under the undistorted crystal. A lone swap's energy in this crystal may be very different, so nothing here counts as a value. A learned potential (PET-OMat) finds the crystal itself ready to distort, as DFT does, so DFT started from the undistorted crystal. Other minima weren't looked for, and one may be lower."]}, "run_times": {"this_property": ["The learned potential PET-OMat, relaxations of a supercell with an antisite pair (72 atoms, 4 defect positions): 60 s on 16 vCPUs (Intel Xeon).", "r²SCAN+rVV10 relaxation in a fixed cell, 5 runs (72 atoms, 4 k-points): from 99 s (18 steps) to 6.5 min (42 steps) on 16 vCPUs (Intel Xeon), summing to 20 min.", "r²SCAN+rVV10 single point, 12 runs: from 32 s to 1.8 min (both of those: 72 atoms, 4 k-points, spin-polarised) on 16 vCPUs (Intel Xeon), summing to 12 min.", "r²SCAN+rVV10 single point (24 atoms, 12 k-points): 23 s on 4 vCPUs (Intel Xeon).", "Together these used 8.8 vCPU-hours.", "Its runs, timed or not, include those on the perfect crystal."]}}